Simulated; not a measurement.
{"formula": "RbAuPSeS2", "space_group": "C2/m", "property": "effective masses", "method": {"name": "r²SCAN+rVV10 without spin–orbit coupling or phonons, as the bare bands' conductivity masses, averaged over each edge's carriers at 300 K", "program": "The DFT code and BoltzTraP2 26.3.1", "known_error": "In our tests against HSE06 with spin–orbit coupling, r²SCAN's mean masses were 8% off for the electrons of 12 semiconductors and 13% off for the holes of nine, which were mostly too light."}, "notes": ["A carrier's mass is the harmonic mean over directions.", "The distance to the next band is the least at one k-point, among the states within 0.1 eV of the edge.", "Spin–orbit coupling on its heavy atoms can change the masses markedly.", "Coordinates of k are in the reciprocal axes of the conventional cell.", "The remaining notes are on the crystal's structure and ground state.", "The gap in r²SCAN+rVV10 is typically 20 to 30% too narrow, by our tests."], "structure": {"cell": {"a": 12.237, "b": 6.999, "c": 7.922, "beta": 114.25}, "sites": [["Rb", "4i", 0.2048, 0, 0.7204], ["Au", "4g", 0, 0.2506, 0], ["P", "4i", 0.4709, 0, 0.3447], ["Se", "4i", 0.2799, 0, 0.2034], ["S", "8j", 0.056, 0.2546, 0.315]], "relaxed_in": "r²SCAN+rVV10", "starting_structure": "a calculated one from the Open Quantum Materials Database"}, "values": {"electron_mass_mₑ": 0.4, "electron_masses_by_direction_mₑ": {"along b": 0.23, "at 5° from c": 0.39, "at 5° from the normal to the bc plane": 1.4}, "electron_density_of_states_mass_mₑ": 0.71, "effective_density_of_conduction_states_at_300_K_per_cm3": 1.5e+19, "conduction_bottom_at": "near k = (0.22, 0, −0.53)", "distance_to_the_next_conduction_band_eV": 0.54, "hole_mass_mₑ": 1.1, "hole_masses_by_direction_mₑ": {"at 17° from a": 0.7, "along b": 1.1, "at 17° from the normal to the ab plane": 3.2}, "hole_density_of_states_mass_mₑ": 1.3, "effective_density_of_valence_states_at_300_K_per_cm3": 3.9e+19, "valence_top_at": "zone-boundary point k = (0, 0, 0.5)", "distance_to_the_next_valence_band_eV": 0.12}, "ground_state": {"method": "r²SCAN+rVV10", "program": "dft", "energy_above_hull_meV_per_atom": 2, "magnetic_order": "none"}, "run_times": {"this_property": ["r²SCAN+rVV10 single point with band energies, 6 runs (12 atoms, 30 k-points): from 9 s (bands at 247 k-points) to 29 s (bands at 320 k-points) on 16 vCPUs, summing to 79 s.", "r²SCAN+rVV10 single point with band energies (12 atoms, 30 k-points, bands at 1 k-point): 12 s on 4 vCPUs (Intel Xeon).", "BoltzTraP2, band interpolation and Boltzmann transport (12 atoms, 4 bands, 740 irreducible k-points): 23 s on 4 vCPUs (AMD EPYC).", "Together these used 23 vCPU-minutes."]}}